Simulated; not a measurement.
{"formula": "HoIr2Si2", "space_group": "P4/nmm", "property": "relaxed structure and formation energy", "method": {"name": "r²SCAN", "program": "our DFT code", "known_error": "On compounds of trivalent lanthanides with 4f in the core in our tests, it missed measured volumes by 1.5% and five formation enthalpies by 0.1 eV per atom on average. Its competing phases and elements may have used any of our builds. Put on one zero, their energies agreed within 0.13 meV per atom in nine of ten, but about one magnetic run in fifty ended in another state."}, "notes": ["A learned potential took the relaxation's first steps, and DFT finished it. No distortion of lower symmetry was looked for, except any that an order of spins or orbitals brings, so the crystal may be unstable against one.", "The values with spin–orbit coupling rest on a further run, with no atom moved. All the others leave it out. The coupling's change in the states at the Fermi level is from a coarse mesh of k-points, which in our tests left it up to 0.06 per eV per atom off.", "The hull is built from a list of measured and predicted phases of these elements, in the same method. Most of those were relaxed by a learned potential and then loosely by DFT, which in a few left the potential's cell as it was.", "The states at the Fermi level are averaged over about 0.1 eV.", "A label such as Ir1 counts that element's sites, in the structure's order.", "The formation energy is relative to hcp Ho (taken without spin, though weak 5d moments would lower that metal by about 20 meV per atom in r²SCAN with 4f frozen), fcc Ir and diamond Si.", "A real form can lie above another if it is made at high pressure or temperature. DFT can also misrank two forms, as r²SCAN puts rutile above anatase, and hcp Co above bcc.", "Ho is calculated as trivalent, with its 4f electrons held in the core, so their moment and levels are left out. Its PAW file is pslibrary's, regenerated with an added f projector that was set by agreement with VASP.", "Holding 4f in the core leaves false steps in formation energy from one lanthanide to the next. The energy above the hull mostly cancels these steps. A frozen 4f shell overstates the lanthanides' contraction.", "Its values with spin–orbit coupling are our DFT code's without it, plus the changes that VASP finds in r²SCAN, since our DFT code can't add it with our PAW files that hold 4f electrons in the core."], "values": {"formation_energy_eV_per_atom": -1.153, "energy_above_hull_meV_per_atom": 29, "band_gap_eV": 0.0, "states_at_fermi_level_per_eV_per_atom": 0.43, "unenhanced_sommerfeld_coefficient_mJ_per_K2_per_mol_of_atoms": 1.0, "density_g_per_cm3": 12.24, "volume_Å3_per_atom": 16.43, "magnetic_order_without_4f_moments": "none", "formation_energy_with_spin_orbit_eV_per_atom": -1.145, "band_gap_with_spin_orbit_eV": 0.0, "states_at_fermi_level_with_spin_orbit_per_eV_per_atom": 0.43, "dimensions_of_bonding": 3, "is_polar": false, "nearest_neighbours_Å": {"Ir–Si": 2.35, "Ho–Ir": 3.11}, "neighbours": {"Ho": "8 Ir (4 at 3.11 and 4 at 3.22 Å) and 8 Si (4 at 3.14 and 4 at 3.17 Å) [1 more Si at 3.77 Å]", "Ir1": "4 Si at 2.41 Å, 4 Ir at 2.89 Å and 4 Ho at 3.22 Å", "Ir2": "5 Si (1 at 2.35 and 4 at 2.41 Å) and 4 Ho at 3.11 Å", "Si1": "4 Ir at 2.41 Å, 4 Si at 2.89 Å and 4 Ho at 3.17 Å", "Si2": "5 Ir (1 at 2.35 and 4 at 2.41 Å) and 4 Ho at 3.14 Å"}, "lowest_mixture_of_other_formulas": [{"formula": "Ho4Ir7Si6", "space_group": "Im-3m", "share_of_atoms": 0.378, "formation_energy_eV_per_atom": -1.131, "structure_is_by_analogy": true}, {"formula": "Ho2Ir3Si5", "space_group": "Ibam", "share_of_atoms": 0.333, "formation_energy_eV_per_atom": -1.052, "structure_is_by_analogy": true}, {"formula": "Ho4Ir13Si9", "space_group": "Pmmn", "share_of_atoms": 0.289, "formation_energy_eV_per_atom": -1.077, "structure_is_by_analogy": true}], "energy_above_that_mixture_meV_per_atom": -63}, "structure": {"origin_choice": 2, "cell": {"a": 4.093, "c": 9.807}, "sites": [["Ho", "2c", 0.25, 0.25, 0.2536], ["Ir", "2a", 0.75, 0.25, 0], ["Ir", "2c", 0.25, 0.25, 0.6296], ["Si", "2b", 0.75, 0.25, 0.5], ["Si", "2c", 0.25, 0.25, 0.8693]], "relaxed_in": "r²SCAN", "before_relaxation": {"source": "a calculated one from the Materials Project", "space_group": "P4/nmm", "origin_choice": 2, "cell": {"a": 4.058, "c": 9.757}, "sites": [["Ho", "2c", 0.25, 0.25, 0.2524], ["Ir", "2a", 0.75, 0.25, 0], ["Ir", "2c", 0.25, 0.25, 0.6298], ["Si", "2b", 0.75, 0.25, 0.5], ["Si", "2c", 0.25, 0.25, 0.8695]]}}, "notes_on_the_results": {"notes": ["The crystal lies 29 meV per atom above another structure of this formula, one from the Materials Project in space group I4/mmm. That structure has a formation energy of −1.182 eV per atom and 16.2 Å³ per atom, and is listed with 5 atoms in its primitive cell. On its own mesh of k-points, that structure's gap is zero in r²SCAN. The Materials Project or the COD lists a sample in that space group.", "The relaxed crystal is itself among the listed phases, one from the Materials Project, and the Materials Project or the COD lists a sample in its space group.", "No lower state came from starting with parallel spins."]}, "run_times": {"relaxation_and_ground_state": ["The learned potential PET-OMat, first guess at the structure, which DFT may not use (10 atoms): 9 s on 4 vCPUs (AMD EPYC).", "Our DFT code, r²SCAN single point, 5 runs (10 atoms): from 9 s (64 k-points, spin-polarised) to 25 s (576 k-points) on 4 vCPUs (AMD EPYC), summing to 75 s.", "Our DFT code, r²SCAN relaxation (10 atoms, 256 k-points, 5 steps): 9 s on 16 vCPUs (AMD EPYC).", "Our DFT code, r²SCAN single point with band energies (10 atoms, 256 k-points, bands at 148 k-points): 8 s on 16 vCPUs (AMD EPYC)."]}}